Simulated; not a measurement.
{"step": "cyclo[C(CO)CHCHCHCH]* → cyclo[CCHCHCHCH]* + CO*", "face": "Ir(100)", "about": "Part of a network of reactions for the thermal atomic layer deposition of Ir on itself. The slab was cut from the crystal at rev-vdW-DF2's lattice (a = 3.859 Å), and is 7.7 Å thick, with its lowest 60% of atoms held. In rev-vdW-DF2 its surface energy is 22% above that of the lowest face that was tried, (111). In rev-vdW-DF2's tests of this slab with Cl, CO and an adatom, a finer k-mesh than the energies' moved an energy of adsorption by up to 0.009 eV (0.5%), a wider cell (where the site was the same) by 0.02 eV (0.9%), and more held layers by 0.06 eV (3.3%), where the percentages are of those energies' mean size. This face is as it was cut. A real clean Ir(100) takes on a denser, nearly hexagonal top layer, which many adsorbates undo, and which wasn't calculated.", "method": "Plane-wave PAW DFT in our DFT code. rev-vdW-DF2 made the structures and vibrations, from starts that learned potentials proposed, and r²SCAN+rVV10, optB88-vdW and RPBE are single points on those structures. optB88-vdW is close kin to rev-vdW-DF2, so their agreement shows little, and RPBE has no dispersion, so it binds large fragments too weakly. A star marks what is adsorbed. Each fragment is alone in its cell on a clean face, where a film that grows is crowded and rough. Energies are electronic, with no zero-point energy unless they say so. The slab is Ir80, with its lowest 48 atoms held, in a cell of 1.19 nm² by 25 Å, with a dipole correction. Its k-mesh is 2×2 shifted for structures and 3×3 shifted for energies, which are extrapolated from a Gaussian smearing of 0.2 eV. Each energy had a search for lower electronic states. rev-vdW-DF2's also tested for a magnet, and the other methods have spin only where it found one. Wavenumbers are with the slab held still, so by the reduced mass the stretch of a bond to one of its atoms is too low, by up to about half where that atom is much the lighter. Reactants and products are each at their lowest found, and apart, from runs that aren't among those timed here. Free molecules and solids were relaxed in rev-vdW-DF2 too, in cells and meshes of their own, and each method has one cutoff for them and the slab. Atoms count as bonded within 1.22 times the sum of their covalent radii plus 0.1 Å, and hollows of different stacking aren't told apart.", "search": "The learned potential PET-MAD began 18 scans and 40 guesses with the bonds half made, and refined the lowest, which it also tried at 24 other places. Another learned potential climbed from 32 copies of the lowest tops. DFT tried 3 of the lowest paths, and a lower one may exist. Moves between sites and conformers are taken to be faster than the step. One calculator jumped between all these structures, which is the likely cause of any warning on its trajectory's energy.", "known_errors": ["Against 15 barriers of small molecules on Ru, Rh, Ir and NiAl, derived from measurements (three are those of functionals that match molecular beams, one of them RPBE), the mean absolute error was 0.41 eV (46% of the mean size) in rev-vdW-DF2, 0.50 (55%) in r²SCAN+rVV10, 0.35 (39%) in optB88-vdW and 0.16 (18%) in RPBE. On average rev-vdW-DF2 put the 7 from the gas 0.56 eV (77%) too low, the 5 splittings on the surface 0.29 eV (31%) too low and the 3 recombinations 0.28 eV (22%) too high. In rev-vdW-DF2, 29 differences between them of over 0.2 eV (0.87 on average) were 58% off, and 86% had the right sign. So rev-vdW-DF2 missed our pass mark (0.2 eV and 25%, with differences under 50% off and 85% right in sign). RPBE met it. Trends between faces are barely tested. No measured case had a halogen, a precursor or a large ligand, or was on Mo or a silicide.", "A random 162 steps were searched again on PET-MAD alone, about three times as hard and from another seed. In rev-vdW-DF2 its top was over 0.1 eV lower (about 14% of a typical barrier) in 24, and that much higher in 11. Only 10 of the lower ones were converged saddles that lead to the products, and those were at most 0.5 eV lower.", "As a test of the program alone, VASP made r²SCAN+rVV10 single points on the same structures for 1099 steps of smaller fragments without spin. Its barriers differed from our DFT code's by a mean 0.004 eV (0.6% of their mean size), and by at most 0.03."], "outcome": "The top is a saddle that was converged on DFT's forces, with a negative curvature along its mode. DFT relaxations from its two sides gave the structures before and after it. Those could stop at 0.05 eV/Å, so either may be a shelf and no true minimum.", "top_above_the_reactants_eV": {"rev-vdW-DF2": 0.68, "r²SCAN+rVV10": 0.66, "optB88-vdW": 0.67, "RPBE": 0.65, "range": "0.03 eV, 5% of their mean size (0.02 eV without RPBE)"}, "top_above_the_free_molecule_eV": {"rev-vdW-DF2": -3.4, "r²SCAN+rVV10": -3.92, "optB88-vdW": -3.23, "RPBE": -1.76, "range": "2.16 eV, 70% of their mean size (0.69 eV without RPBE)", "signs": "agree"}, "reaction_energy_eV": {"rev-vdW-DF2": -0.5, "r²SCAN+rVV10": -0.61, "optB88-vdW": -0.53, "RPBE": -0.59, "range": "0.11 eV, 20% of their mean size (0.11 eV without RPBE)", "signs": "agree"}, "rates": {"about": "By transition-state theory, at kT/h over the highest in free energy of the top and the two sides, with no tunnelling, diffusion or count of equivalent paths. Where two fragments meet, a constant is per site, and is to be multiplied by both coverages. The adsorbate's atoms vibrate harmonically on a rigid slab, with imaginary modes and those under 50 cm⁻¹ raised to that, which understates the entropy of what is loosely bound.", "°C": [200, 300, 400], "forward": {"rev-vdW-DF2_zero_point_change_to_the_top_eV": -0.06, "rev-vdW-DF2_prefactor_over_the_top_at_300_°C_per_s": "1.8e+13", "log10_rate_constant_per_s": {"rev-vdW-DF2": [6.6, 7.8, 8.7], "r²SCAN+rVV10": [6.8, 8.0, 8.9], "optB88-vdW": [6.7, 7.9, 8.8], "RPBE": [6.9, 8.1, 8.9], "range": [0.3, 0.3, 0.2], "range_without_RPBE": [0.2, 0.2, 0.2]}}, "backward": {"rev-vdW-DF2_zero_point_change_to_the_top_eV": -0.02, "rev-vdW-DF2_prefactor_over_the_top_at_300_°C_per_s": "2.5e+12", "log10_rate_constant_per_s": {"rev-vdW-DF2": [0.0, 2.2, 3.7], "r²SCAN+rVV10": [-0.9, 1.4, 3.1], "optB88-vdW": [-0.2, 2.0, 3.6], "RPBE": [-0.7, 1.6, 3.3], "range": [0.9, 0.8, 0.6], "range_without_RPBE": [0.9, 0.8, 0.6]}}, "from_the_gas": {"about": "Of an ideal gas that is trapped at every collision, and then either leaves or takes this step, on 15 sites a nm².", "collisions_per_site_and_s_at_10_Pa": [8400.0, 7600.0, 7100.0], "log10_chance_per_collision": {"rev-vdW-DF2": [0.0, 0.0, 0.0], "r²SCAN+rVV10": [0.0, 0.0, 0.0], "optB88-vdW": [0.0, 0.0, 0.0], "RPBE": [0.0, 0.0, 0.0], "range": [0.0, 0.0, 0.0], "range_without_RPBE": [0.0, 0.0, 0.0]}}}, "in_rev-vdW-DF2": {"apart": {"cyclo[C(CO)CHCHCHCH]*": "C to 1 Ir (×6)", "cyclo[CCHCHCHCH]*": "C to 1 Ir (×5)", "CO*": "C to 1 Ir"}, "along_the_path": {"before": {"eV_against_the_top_on_the_structures_mesh": -0.69, "parting_C2–C3_Å": 1.46, "bonded": "C to 1 Ir (×6)"}, "top": {"eV_against_the_top_on_the_structures_mesh": 0.0, "parting_C2–C3_Å": 1.97, "bonded": "C to 1 Ir (×6)"}, "after": {"eV_against_the_top_on_the_structures_mesh": -0.9, "parting_C2–C3_Å": 2.84, "bonded": "C to 2 Ir; C to 1 Ir (×5)"}}, "at_the_top": {"bonds_to_the_slab_Å": {"C2–Ir(s)": [1.86], "C3–Ir(s)": [2.1], "C4–Ir(s)": [2.15], "C6–Ir(s)": [2.25], "C8–Ir(s)": [2.25], "C10–Ir(s)": [2.15]}, "own_bonds_Å": {"O1–C2": 1.17, "C3–C4": 1.46, "C4–C6": 1.48, "C6–C8": 1.43, "C3–C10": 1.46, "C8–C10": 1.48}, "bader_charge_e": -0.27, "bader_charges_e": {"O1": -1.08, "C2": 0.97, "C3": -0.13, "C4": -0.1, "C6": -0.08, "C8": -0.08, "C10": -0.1}, "work_function_eV": {"clean": 5.81, "with_it": 5.13}, "d_band_centre_of_the_bonded_atoms_when_clean_eV": -2.02, "largest_move_of_a_slab_atom_Å": 0.4, "wavenumbers_cm-1": "386i 54 96 122 180 238 326 363 406 412 515 590 597 732 738 752 804 820 889 922 939 987 1031 1117 1222 1235 1287 1342 1931 3017 3017 3102 3112", "structure_Å": "O1 0.00 0.00 3.20; C2 0.34 -0.34 2.14; C3 1.72 -1.72 1.88; C4 3.14 -1.43 2.05; H5 3.47 -0.56 2.63; C6 3.78 -2.76 2.22; H7 4.77 -2.89 2.64; C8 2.76 -3.77 2.22; H9 2.90 -4.77 2.64; C10 1.44 -3.14 2.05; H11 0.56 -3.47 2.64; Ir(s) 0.71 -0.70 0.35; Ir(s) 3.58 -0.83 0.04; Ir(s) 3.64 -3.63 0.15; Ir(s) 0.84 -3.57 0.04"}}, "notes": ["No barrier was sought between the gas and its adsorbed state."], "run_times": ["a search for a fragment's poses with the learned potential PET-MAD (91 atoms): 800 s on 16 vCPUs (AMD EPYC).", "a search for a step's saddles with the learned potential PET-MAD (91 atoms): 1,393 s on 16 vCPUs (Intel Xeon).", "rev-vdW-DF2 search for a saddle and its ends in our DFT code, with the learned potential PET-MAD choosing the steps, 2 runs (91 atoms): 637 to 1,411 s each on 16 vCPUs (AMD EPYC, Intel Xeon).", "rev-vdW-DF2 relaxation of a slab in our DFT code (80 atoms): 58 s on 16 vCPUs (Intel Xeon).", "rev-vdW-DF2 single point on a slab in our DFT code, with a search for lower electronic states, 3 runs (80 to 91 atoms): 29 to 641 s each on 16 vCPUs (AMD EPYC).", "r²SCAN+rVV10 single point on a slab in our DFT code, with a search for lower electronic states, 2 runs (80 to 91 atoms): 193 to 495 s each on 16 vCPUs (AMD EPYC, Intel Xeon).", "optB88-vdW single point on a slab in our DFT code, with a search for lower electronic states, 2 runs (80 to 91 atoms): 49 to 92 s each on 16 vCPUs (AMD EPYC, Intel Xeon).", "RPBE single point on a slab in our DFT code, with a search for lower electronic states, 2 runs (80 to 91 atoms): 56 to 82 s each on 16 vCPUs (AMD EPYC).", "searches for saddles and their ends with a learned potential, and not DFT (91 atoms): 18 s on one shared H100.", "rev-vdW-DF2 force constants of an adsorbate by finite differences in our DFT code, 2 runs (91 atoms): 763 to 829 s each on 16 vCPUs (AMD EPYC, Intel Xeon)."]}